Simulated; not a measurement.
{"formula": "Ba3YRu2O9", "space_group": "P6_3/mmc", "property": "orbital make-up of the electronic states", "method": {"name": "r²SCAN, with Löwdin's projections of the states", "program": "our DFT code", "known_error": "In our tests on 61 crystals, our DFT code and VASP agreed within 0.05 eV on a centre and 1 point on a share nine times in ten, but another choice of orbitals often changes a share by 10 to 60% of itself, and typically moves a centre by 0.1 eV, or by 0.3 for an early metal's d and 0.7 for a metal's p."}, "notes": ["Our DFT code projects the states on free atoms' orbitals, made orthogonal by Löwdin's method, and our own script averages over energy, so counts and shares are approximate.", "A shell's centre is the mean energy of the middle 80% of its filled states, over all its element's atoms, and its marks are the means around their 10% and 90% points. Its count includes its share of the bonds, so a formally empty shell has one too.", "What a shell has below the lowest energy that is counted, as in the 2s bands of N, O and F, is left out, so its count can be short.", "Energies are from the valence-band top, and states are counted down to −12 eV, or −17 for Ba 5p. A shell may have gaps between its marks, so its centre is a mean and needn't be a level. Weight in a distant band can pull a mark far out, and the centre too.", "The shares of the highest filled and the lowest empty state are means over any states that are degenerate with them. Those within 0.3 eV can differ, since a flatter band nearby can outweigh that state.", "The rest of the states lies in shells that aren't named, such as most elements' outer s, or in no orbital, as between the atoms. Most metals' empty p shells aren't projected on, so their neighbours' counts and shares take in part of that weight.", "The empty d shell of Ba is projected on for the shares, and not for the counts.", "The d shells of Ba and Y are wide enough to take in part of the neighbours' states, so their weight in the filled states can be too high.", "These states are calculated without spin–orbit coupling, which would split Ba 5p.", "The remaining notes are on the crystal's structure and ground state.", "r²SCAN can choose the wrong magnetic order, or give one to a crystal that really has none."], "caution": "The crystal's structure or ground state is in some doubt; see the notes after the results.", "values": {"filled_shells": {"Ba 5p": {"electrons_per_atom": 5.9, "centre_eV": -12.12, "lower_mark_eV": -12.3, "upper_mark_eV": -11.4}, "Y 4d": {"electrons_per_atom": 1.3, "centre_eV": -3.8, "lower_mark_eV": -6.0, "upper_mark_eV": -1.6}, "Ru 4d": {"electrons_per_atom": 5.7, "centre_eV": -4.38, "lower_mark_eV": -6.3, "upper_mark_eV": -0.5}, "O 2p": {"electrons_per_atom": 5.0, "centre_eV": -3.38, "lower_mark_eV": -5.8, "upper_mark_eV": -1.6}}, "shares_within_0.3_eV_of_the_valence_band_top_percent": {"Ru 4d": 55, "O 2p": 38, "Ba 5d": 3, "Y 4d": 1, "the rest": 3}, "shares_within_0.3_eV_of_the_conduction_band_bottom_percent": {"Ru 4d": 67, "O 2p": 26, "Ba 5d": 3, "Y 4d": 2, "the rest": 2}, "shares_of_the_highest_filled_state_percent": {"O 2p": 48, "Ru 4d": 46, "Ba 5d": 3, "Y 4d": 1, "the rest": 2}, "shares_of_the_lowest_empty_state_percent": {"Ru 4d": 70, "O 2p": 22, "Y 4d": 4, "Ba 5d": 2, "the rest": 2}}, "structure": {"cell": {"a": 5.911, "c": 14.463}, "sites": [["Ba", "2b", 0, 0, 0.25], ["Ba", "4f", "1/3", "2/3", 0.0982], ["Y", "2a", 0, 0, 0], ["Ru", "4f", "1/3", "2/3", 0.6617], ["O", "6h", 0.5111, 0.0222, 0.25], ["O", "12k", 0.1757, 0.3514, 0.5886]], "relaxed_in": "r²SCAN", "starting_structure": "a calculated one from the Materials Project"}, "ground_state": {"method": "r²SCAN", "program": "our DFT code", "energy_above_hull_meV_per_atom": 0, "magnetic_order": "antiferromagnetic"}, "notes_on_the_results": {"notes": ["The highest energy at which Ba 5p holds most of the states is −11.83 eV, and the next band begins 5.15 eV above that.", "The remaining notes are on the crystal's structure and ground state.", "Without a U, the gap in r²SCAN of a compound with moments on an open d shell can be several times too narrow.", "The ground state leaves out spin–orbit coupling, which is strong on Ru, and can change or remove the moments, and with them the order and any gap."]}, "run_times": {"this_property": ["Our DFT code, r²SCAN single point with density of states, 2 runs (30 atoms, 108 k-points, 484-point k-mesh for the density of states, spin-polarised): 1.9 to 2.3 min each on 16 vCPUs (AMD EPYC).", "Of these, the runs added for the analysis of the shells (methods run: r²SCAN) used 30 vCPU-minutes.", "Of these, the runs added for the analysis of the band edges (methods run: r²SCAN) used 37 vCPU-minutes.", "A calculation may also rest on runs that weren't added for it."]}}